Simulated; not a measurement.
{"formula": "RbPu2O6", "space_group": "P-1", "property": "relaxed structure and formation energy", "method": {"name": "r²SCAN", "program": "dft", "known_error": "On compounds of Pa to Cm in our tests, with or without rVV10, it missed over 50 measured formation enthalpies by 0.07 to 0.08 eV per atom and 147 volumes by 2.2% on average."}, "notes": ["A learned potential took the relaxation's first steps, and DFT finished it. No distortion of lower symmetry was looked for, except any that an order of spins or orbitals brings, so the crystal may be unstable against one.", "In our tests the cohesive energies of Th to Cm missed by up to 1 eV per atom.", "The density takes Pu's mass number as 244.", "A label such as Pu1 counts that element's sites, in the structure's order.", "The formation energy is relative to bcc Rb, distorted δ-Pu (not its usual form, antiferromagnetic in r²SCAN, unlike the real metal) and O₂ molecules.", "A partly filled 5f shell has several states in r²SCAN, and a calculation can end in one that is up to 0.1 eV per atom above the lowest, with another gap and another ranking of the magnetic orders. An order of the 5f electrons can distort a crystal far more here than it really does: in our tests it strained a cubic one by 3.5%.", "The moments on plutonium are the spins alone, without the orbital moment, which opposes the spin and is usually as large or larger. The real moments on plutonium, and their order, may be quite different, or they may vanish.", "Plutonium has no stable isotope, so this crystal is radioactive.", "r²SCAN can choose the wrong magnetic order, or give one to a crystal that really has none."], "caution": "Some of these results are doubtful; see the notes after them.", "structure": {"cell": {"a": 7.869, "b": 7.879, "c": 7.894, "alpha": 90.12, "beta": 119.76, "gamma": 119.81}, "sites": [["Rb", "2i", 0.1888, 0.5246, 0.3428], ["Pu", "1a", 0, 0, 0], ["Pu", "1b", 0, 0, 0.5], ["Pu", "1d", 0.5, 0, 0], ["Pu", "1e", 0.5, 0.5, 0], ["O", "2i", 0.1319, 0.0792, 0.3354], ["O", "2i", 0.2022, 0.9142, 0.0532], ["O", "2i", 0.2074, 0.2915, 0.6612], ["O", "2i", 0.2773, 0.927, 0.7155], ["O", "2i", 0.2942, 0.3393, 0.0872], ["O", "2i", 0.3665, 0.6683, 0.9463]], "relaxed_in": "r²SCAN", "before_relaxation": {"source": "a calculated one from the Alexandria database", "space_group": "Fd-3m", "origin_choice": 2, "cell": {"a": 11.084}, "sites": [["Rb", "8a", 0.125, 0.125, 0.125], ["Pu", "16d", 0.5, 0.5, 0.5], ["O", "48f", 0.4335, 0.125, 0.125]]}}, "values": {"formation_energy_eV_per_atom": -2.714, "cohesive_energy_eV_per_atom": 5.41, "band_gap_eV": 0.77, "gap_is_direct": false, "least_direct_gap_eV": 0.81, "density_g_per_cm3": 6.39, "volume_Å3_per_atom": 19.33, "magnetic_order": "ferromagnetic", "kind_of_order_is_decided_in_this_method": true, "net_moment_μB_per_formula_unit": 5.0, "dimensions_of_bonding": 3, "is_polar": false, "nearest_neighbours_Å": {"Pu–O": 1.88, "Rb–O": 3.1}, "neighbours": {"Rb": "6 O at 3.10 to 3.42 Å [4 more O at 3.82 to 3.93 Å]", "Pu1 and Pu3": "6 O (2 at 1.88 to 1.89 and 4 at 2.22 to 2.35 Å, the nearest two 180° apart) [PuO₆ octahedron, uneven bonds, angles 86 to 94°]", "Pu2 and Pu4": "6 O (4 at 1.94 to 2.00 and 2 at 2.29 to 2.36 Å) [PuO₆ octahedron, uneven bonds, angles 85 to 95°]", "O1, O2, O3, O4 and O5": "2 Pu (1 at 1.88 to 1.96 and 1 at 2.26 to 2.36 Å) (136 to 139° apart) and 1 Rb at 3.10 to 3.42 Å", "O6": "2 Pu at 2.00 and 2.22 Å (138° apart) and 1 Rb at 3.18 Å"}, "shortest_distances_of_other_pairs_Å": {"Pu–Pu": 3.93}}, "notes_on_the_results": {"notes": ["The crystal's relaxation began in space group Fd-3m with 18 atoms in the primitive cell, and didn't keep that symmetry.", "Through its 6 O, each Pu shares corners with 6 Pu (Pu–O–Pu 136 to 139°). That count leaves out Rb.", "No energy above the hull was calculated in this method.", "The band gap is indirect, from a point near k = (0.14, −0.29, 0.38) to the zone-boundary point k = (0, 0.5, −0.5). At their nearest, the two edges' k-points lie 0.29 Å⁻¹ apart. Both edges of the gap belong to the majority spin. The least direct gap within one spin lies at a point near k = (0.2, −0.43, 0.38). r²SCAN puts the filled 5f levels of plutonium too high and the empty ones too low, so the real gap may be much wider than r²SCAN's, as it was by 1.5 to 2 eV in our tests of three dioxides. Here k is in the reciprocal axes of the conventional cell.", "The crystal's relaxation moved far from the starting structure.", "The f electrons can settle in several states here, and a plain start needn't reach the lowest. So after a first relaxation and search of the magnetic orders, the DFT code searched for it, on coarse settings and with no symmetry imposed. The r²SCAN structure and order were then found again, starting from that search's orbitals. A lower state may still exist, as in a larger cell. Each search of the orbitals was also tried with a negligible U, of 10⁻⁶ eV, which can change where it ends. The crystal isn't compared with competing phases, since their orbitals weren't searched in that way. The ground state wasn't run with spin–orbit coupling, since such a run can't be started from chosen orbitals here."]}, "run_times": {"relaxation_and_ground_state": ["The learned potential PET-OMat, first guess at the structure, which DFT may not use (18 atoms): 8 s on 4 vCPUs (AMD EPYC).", "r²SCAN single point, 38 runs: from 16 s (18 atoms, 4×4×4 k-mesh, light settings) to 60 min (18 atoms, 192 k-points, spin-polarised) on 4 vCPUs (Intel Xeon), summing to 15 h.", "r²SCAN single point, 23 runs (spin-polarised): from 25 s (18 atoms, 7×7×7 k-mesh) to 19 min (36 atoms, 72 k-points) on 16 vCPUs, summing to 2.2 h.", "r²SCAN single point (18 atoms, 4×4×4 k-mesh, spin-polarised): 3.2 min on 8 vCPUs (Intel Xeon).", "r²SCAN relaxation, 8 runs (spin-polarised): from 57 s (18 atoms, 5×5×5 k-mesh, 5 steps) to 59 min (18 atoms, 60 k-points, 29 steps) on 16 vCPUs, summing to 2.5 h.", "r²SCAN search for the lowest filling of the orbitals, 2 runs (18 atoms, 2×2×2 k-mesh, spin-polarised, light settings): 5.2 to 6.4 min each on 8 vCPUs (Intel Xeon).", "r²SCAN search for the lowest filling of the orbitals, 4 runs (spin-polarised, light settings): from 1.9 min (18 atoms, 12 k-points) to 7.5 min (36 atoms, 4 k-points) on 4 vCPUs (Intel Xeon), summing to 16 min.", "r²SCAN relaxation, with its SCF unconverged (18 atoms, 60 k-points, spin-polarised, 6 steps): 45 min on 4 vCPUs (Intel Xeon).", "r²SCAN single point with band energies (18 atoms, 144 k-points, bands at 230 k-points, spin-polarised): 9.2 min on 16 vCPUs (Intel Xeon).", "r²SCAN single point with band energies, 2 runs (18 atoms, 144 k-points, spin-polarised): 31 min (bands at 30 k-points) and 32 min (bands at 59 k-points) on 4 vCPUs (Intel Xeon).", "Together these used 147 vCPU-hours."]}}